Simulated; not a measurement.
{"material": "VIr on AlN(000-1)", "family": "contacts to nitride semiconductors", "design": {"semiconductor": "AlN", "face": "(000-1)", "contact": "VIr"}, "name": "VIr on AlN(000-1)", "semiconductor": "AlN", "semiconductor_face": "(000-1)", "contact": "VIr", "contact_structure": "relaxed from COD 2310206", "contact_space_group": "Cmmm", "spin": "none, so any magnetic order is left out", "terminating_element": null, "segregated_element": null, "method": "Periodic cells of alternating semiconductor and contact, each with two interfaces and its own orientation of the contact, which takes the strain. The learned potential PET-MAD chose each cell's endings and arrangement. Our DFT code then relaxed all but the semiconductor's middle in r²SCAN (PAW, 480 eV). A barrier joins r²SCAN's Fermi level to the bulk's HSE06 band edges through the electrostatic potential in that middle, with spin–orbit coupling in the valence edge. It is the named face's, and the interface energy is the mean of that face's and the opposite one's. The interface energy is against the bulk semiconductor and the strained contact, whose strain energy is the learned potential's, at the chemical potentials given, which are in the middle of any range that is left free, and against the pure element for any added atoms. That with no reservoir has each cell at the potentials that favour it least, of those that the two crystals allow. A relaxation has settled once its forces are under 0.12 eV/Å and the next step promises under 0.03 eV, or once they are under 0.35 eV/Å and two steps have gained under 0.03 eV.", "check_against_measurements": {"summary": "This method failed its comparison with measurements on such contacts. Against published electron barriers of 13 contacts on GaN and AlN, it was 1.16 eV off (root mean square), though studies of n-type and p-type layers differ by more than that among themselves. Within one study, the difference between two contacts was 1.00 eV off, which is worse than the 0.42 eV of predicting none. AlGaN₂, BN, most compounds and interface energies are unchecked. That comparison came before the search was made to favour stoichiometric faces, and a rerun of most of its cases was still worse than predicting none. The calculated gaps of GaN and AlN are 3.15 and 5.61 eV, against a measured 3.43 (Liu et al., MRS Proceedings) and 6.02 (Physical Review B 82, 075208, 2010). So these values are this method's, and aren't known to be a real contact's.", "properties": {}}, "notes": ["on this polar face the barrier is rough, as the potential's slope in the semiconductor's middle is followed in a straight line to the face", "every interface is clean and at 0 K; the search lets the outer 3 to 4 Å of each crystal mix, which for a reactive metal can take up most or all of the contact, as that may be only 11 Å thick", "the search is short and can miss the lowest arrangement, and the barriers have no image lowering or band bending", "the k-mesh is shifted to leave out the zone's centre, so states at a band's very edge aren't sampled; a negative barrier means that the Fermi level lies in the band, and its size is rough", "VASP supplied the band edges' small steps from the k-mesh to the true extrema, and the spin–orbit shift", "in choosing the cells, any more or less N than a stoichiometric face has was priced at whichever end of the semiconductor's range of chemical potentials favours it least", "the search could add or remove outer atoms, so the element that meets the contact needn't be the one that usually ends this face"], "electron_barrier_eV": 1.96, "hole_barrier_eV": 3.64, "hse06_band_gap_eV": 5.61, "interface_energy_J_per_m2": 2.1, "interface_energy_with_no_reservoir_J_per_m2": 2.36, "values_are": "means over the cells", "cells_without_a_result": 0, "barrier_standard_error_eV": 0.21, "barrier_standard_error_is": "from these cells' scatter", "chemical_potentials_against_the_elements_eV": {"Al": -1.63, "N": -1.63, "V": -0.61, "Ir": -0.61}, "cells": [{"contact_face": "(110)", "contact_strains_percent": [5.4, -4.3], "area_angstrom2": 25.1, "formula": "Al27Ir13N27V11", "electron_barrier_eV": 2.27, "hole_barrier_eV": 3.34, "interface_energy_J_per_m2": 2.23, "rough_electron_barrier_at_the_opposite_face_eV": 3.29, "k_mesh": [6, 6, 1], "largest_force_eV_per_angstrom": 0.168, "relaxation_settled": true, "thickest_mixed_layer_angstrom": 0.0, "contact_atoms": 24, "contact_atoms_over_3.6_angstrom_from_the_semiconductors": 16, "structure_from_the_learned_potential": {"lattice_angstrom": [[4.659, 2.69, 0.0], [-4.659, 2.69, 0.0], [0.096, -1.324, 35.837]], "species": ["V", "V", "Ir", "Ir", "Ir", "Ir", "V", "Ir", "Al", "Al", "Al", "N", "N", "N", "Al", "Al", "Al", "N", "N", "N", "Al", "Al", "Al", "N", "N", "N", "Al", "Al", "Al", "N", "N", "N", "Al", "Al", "Al", "N", "N", "N", "Al", "Al", "Al", "N", "N", "N", "Al", "Al", "Al", "N", "N", "N", "Al", "Al", "Al", "N", "N", "N", "Al", "Al", "Al", "N", "N", "N", "V", "V", "Ir", "Ir", "Ir", "Ir", "V", "V", "V", "V", "Ir", "Ir", "Ir", "Ir", "V", "V"], "cartesian_positions_angstrom": [[-0.806, 2.125, -14.929], [-3.107, 3.459, -14.788], [-0.765, 4.822, -14.908], [1.552, 3.451, -14.9], [-2.27, 2.196, -12.725], [0.053, 0.874, -12.717], [0.036, 3.557, -12.746], [2.352, 2.161, -12.728], [-1.594, 2.69, -10.291], [1.59, 2.65, -10.303], [0.003, 0.041, -10.258], [0.007, 3.584, -9.769], [-1.558, 0.903, -9.639], [-3.108, 3.583, -9.604], [0.002, 3.584, -7.786], [-1.556, 0.899, -7.743], [-3.106, 3.587, -7.726], [-1.54, 2.695, -7.176], [1.544, 2.698, -7.174], [-0.005, 5.366, -7.179], [-1.547, 2.691, -5.268], [-0.001, -0.006, -5.27], [1.549, 2.693, -5.268], [1.553, 0.896, -4.69], [-1.553, 0.896, -4.687], [-0.0, 3.586, -4.678], [1.553, 0.897, -2.781], [-1.553, 0.897, -2.781], [0.0, 3.586, -2.781], [-1.553, 2.69, -2.193], [0.0, 0.0, -2.193], [1.553, 2.69, -2.193], [-1.553, 2.69, -0.294], [0.0, 0.0, -0.294], [1.553, 2.69, -0.294], [1.553, 0.897, 0.294], [-1.553, 0.897, 0.294], [0.0, 3.586, 0.294], [1.553, 0.897, 2.193], [-1.553, 0.897, 2.193], [0.0, 3.586, 2.193], [-1.553, 2.69, 2.781], [0.0, 0.0, 2.781], [1.553, 2.69, 2.781], [-1.552, 2.69, 4.669], [0.001, 0.001, 4.675], [1.555, 2.689, 4.668], [1.557, 0.897, 5.285], [-1.557, 0.898, 5.284], [0.002, 3.583, 5.28], [0.004, 3.578, 7.161], [-3.097, 3.588, 7.167], [3.093, 3.592, 7.166], [4.651, 2.692, 7.751], [-1.541, 2.694, 7.799], [1.55, 2.682, 7.808], [-0.036, 0.025, 9.599], [-1.493, 2.718, 9.688], [1.553, 2.626, 9.703], [-3.12, 3.501, 10.249], [3.08, 3.601, 10.268], [0.051, 3.654, 10.284], [1.543, 4.485, 11.798], [3.561, 3.248, 12.233], [1.45, 1.593, 12.386], [-0.698, 3.262, 12.419], [-4.205, 2.729, 14.329], [-1.818, 1.564, 14.335], [0.585, 2.796, 14.484], [-1.84, 4.206, 14.499], [1.29, 4.208, 16.464], [3.616, 2.891, 16.442], [-1.016, 2.893, 16.7], [1.29, 1.501, 16.682], [2.452, 3.534, 18.679], [0.136, 4.9, 18.668], [-2.22, 3.48, 18.878], [0.11, 2.154, 18.9]]}, "structure_relaxed_in_r2scan": {"lattice_angstrom": [[4.659, 2.69, 0.0], [-4.659, 2.69, 0.0], [0.386, -0.912, 35.796]], "species": ["V", "V", "Ir", "Ir", "Ir", "Ir", "V", "Ir", "Al", "Al", "Al", "N", "N", "N", "Al", "Al", "Al", "N", "N", "N", "Al", "Al", "Al", "N", "N", "N", "Al", "Al", "Al", "N", "N", "N", "Al", "Al", "Al", "N", "N", "N", "Al", "Al", "Al", "N", "N", "N", "Al", "Al", "Al", "N", "N", "N", "Al", "Al", "Al", "N", "N", "N", "Al", "Al", "Al", "N", "N", "N", "V", "V", "Ir", "Ir", "Ir", "Ir", "V", "V", "V", "V", "Ir", "Ir", "Ir", "Ir", "V", "V"], "cartesian_positions_angstrom": [[-0.812, 2.287, -14.871], [-3.1, 3.637, -14.746], [-0.773, 4.95, -14.92], [1.551, 3.582, -14.928], [-2.266, 2.322, -12.744], [0.053, 1.016, -12.72], [0.037, 3.661, -12.842], [2.357, 2.313, -12.74], [-1.579, 2.687, -10.287], [1.581, 2.657, -10.3], [-0.003, 0.033, -10.279], [0.006, 3.589, -9.74], [-1.555, 0.902, -9.636], [-3.11, 3.58, -9.616], [-0.0, 3.588, -7.797], [-1.554, 0.896, -7.753], [-3.106, 3.586, -7.743], [-1.543, 2.692, -7.169], [1.543, 2.697, -7.168], [-0.001, 5.37, -7.167], [-1.546, 2.693, -5.273], [-0.003, -0.004, -5.272], [1.549, 2.691, -5.273], [1.553, 0.894, -4.682], [-1.556, 0.898, -4.68], [0.002, 3.588, -4.672], [1.553, 0.897, -2.781], [-1.553, 0.897, -2.781], [0.0, 3.586, -2.781], [-1.553, 2.69, -2.193], [0.0, 0.0, -2.193], [1.553, 2.69, -2.193], [-1.553, 2.69, -0.294], [0.0, 0.0, -0.294], [1.553, 2.69, -0.294], [1.553, 0.897, 0.294], [-1.553, 0.897, 0.294], [0.0, 3.586, 0.294], [1.553, 0.897, 2.193], [-1.553, 0.897, 2.193], [0.0, 3.586, 2.193], [-1.553, 2.69, 2.781], [0.0, 0.0, 2.781], [1.553, 2.69, 2.781], [-1.552, 2.69, 4.675], [-0.003, -0.0, 4.682], [1.553, 2.685, 4.675], [1.554, 0.893, 5.274], [-1.56, 0.899, 5.271], [0.003, 3.582, 5.27], [0.005, 3.58, 7.166], [-3.099, 3.579, 7.172], [3.088, 3.59, 7.166], [4.644, 2.694, 7.729], [-1.539, 2.689, 7.774], [1.549, 2.675, 7.777], [-0.04, 0.019, 9.6], [-1.504, 2.713, 9.686], [1.549, 2.627, 9.689], [-3.124, 3.511, 10.22], [3.076, 3.593, 10.256], [0.043, 3.641, 10.242], [1.519, 4.502, 11.79], [3.584, 3.305, 12.243], [1.452, 1.608, 12.414], [-0.684, 3.295, 12.394], [-4.202, 2.79, 14.345], [-1.824, 1.599, 14.331], [0.582, 2.923, 14.49], [-1.818, 4.271, 14.462], [1.314, 4.312, 16.574], [3.656, 3.018, 16.459], [-0.999, 2.978, 16.591], [1.329, 1.617, 16.561], [2.778, 4.178, 18.756], [0.472, 5.544, 18.761], [-1.827, 4.225, 18.703], [0.478, 2.845, 18.72]]}}, {"contact_face": "(021)", "contact_strains_percent": [6.3, -6.3], "area_angstrom2": 25.1, "formula": "Al27Ir13N27V11", "electron_barrier_eV": 2.06, "hole_barrier_eV": 3.55, "interface_energy_J_per_m2": 1.98, "rough_electron_barrier_at_the_opposite_face_eV": 3.23, "k_mesh": [6, 6, 1], "largest_force_eV_per_angstrom": 0.109, "relaxation_settled": true, "thickest_mixed_layer_angstrom": 0.0, "contact_atoms": 24, "contact_atoms_over_3.6_angstrom_from_the_semiconductors": 16, "structure_from_the_learned_potential": {"lattice_angstrom": [[4.659, 2.69, 0.0], [-4.659, 2.69, 0.0], [0.647, 2.631, 35.835]], "species": ["Ir", "V", "Ir", "V", "Ir", "Ir", "V", "Ir", "Al", "Al", "Al", "N", "N", "N", "Al", "Al", "Al", "N", "N", "N", "Al", "Al", "Al", "N", "N", "N", "Al", "Al", "Al", "N", "N", "N", "Al", "Al", "Al", "N", "N", "N", "Al", "Al", "Al", "N", "N", "N", "Al", "Al", "Al", "N", "N", "N", "Al", "Al", "Al", "N", "N", "N", "Al", "Al", "Al", "N", "N", "N", "V", "V", "Ir", "Ir", "Ir", "V", "V", "Ir", "Ir", "V", "V", "Ir", "Ir", "V", "V", "Ir"], "cartesian_positions_angstrom": [[0.139, 0.685, -15.004], [-2.169, 2.033, -14.734], [2.462, 2.069, -15.013], [0.165, 3.372, -14.704], [0.912, 4.694, -12.686], [-1.421, 3.364, -12.733], [3.241, 3.394, -12.732], [0.92, 2.019, -12.726], [-4.612, 2.669, -10.268], [1.498, 2.696, -10.314], [-1.55, 2.712, -10.275], [3.111, 3.569, -9.765], [-3.106, 3.597, -9.635], [-0.006, 3.595, -9.611], [3.105, 3.579, -7.786], [1.553, 0.899, -7.739], [-0.001, 3.585, -7.728], [-1.556, 2.675, -7.181], [1.562, 2.693, -7.168], [-0.008, 0.005, -7.173], [-1.555, 2.682, -5.272], [-0.004, 0.001, -5.267], [1.558, 2.69, -5.263], [1.552, 0.892, -4.685], [-1.552, 0.895, -4.677], [-0.003, 3.584, -4.687], [1.553, 0.897, -2.781], [-1.553, 0.897, -2.781], [0.0, 3.586, -2.781], [-1.553, 2.69, -2.193], [0.0, 0.0, -2.193], [1.553, 2.69, -2.193], [-1.553, 2.69, -0.294], [0.0, 0.0, -0.294], [1.553, 2.69, -0.294], [1.553, 0.897, 0.294], [-1.553, 0.897, 0.294], [0.0, 3.586, 0.294], [1.553, 0.897, 2.193], [-1.553, 0.897, 2.193], [0.0, 3.586, 2.193], [-1.553, 2.69, 2.781], [0.0, 0.0, 2.781], [1.553, 2.69, 2.781], [-1.551, 2.692, 4.676], [0.001, 0.003, 4.668], [1.555, 2.69, 4.666], [1.55, 0.9, 5.284], [-1.555, 0.894, 5.28], [0.008, 3.591, 5.285], [3.101, 3.575, 7.159], [0.015, 3.596, 7.168], [1.541, 0.899, 7.166], [-1.545, 2.691, 7.739], [4.646, 2.697, 7.805], [1.556, 2.681, 7.811], [-1.514, 2.714, 9.582], [4.605, 2.724, 9.702], [1.555, 2.627, 9.712], [-3.079, 3.498, 10.253], [0.02, 3.603, 10.254], [-1.604, 0.969, 10.293], [1.638, 4.539, 11.798], [-0.451, 3.25, 12.192], [1.683, 1.657, 12.426], [-0.809, 0.578, 12.445], [-1.911, 2.579, 14.253], [2.735, 2.563, 14.562], [0.426, 1.297, 14.551], [0.391, 4.065, 14.299], [-1.173, 1.343, 16.624], [-1.169, 4.017, 16.596], [-3.488, 2.695, 16.619], [1.157, 2.702, 16.597], [-0.398, 5.394, 18.912], [-0.443, 2.77, 18.629], [1.883, 4.115, 18.626], [-2.738, 4.062, 18.896]]}, "structure_relaxed_in_r2scan": {"lattice_angstrom": [[4.659, 2.69, 0.0], [-4.659, 2.69, 0.0], [0.725, 2.541, 35.805]], "species": ["Ir", "V", "Ir", "V", "Ir", "Ir", "V", "Ir", "Al", "Al", "Al", "N", "N", "N", "Al", "Al", "Al", "N", "N", "N", "Al", "Al", "Al", "N", "N", "N", "Al", "Al", "Al", "N", "N", "N", "Al", "Al", "Al", "N", "N", "N", "Al", "Al", "Al", "N", "N", "N", "Al", "Al", "Al", "N", "N", "N", "Al", "Al", "Al", "N", "N", "N", "Al", "Al", "Al", "N", "N", "N", "V", "V", "Ir", "Ir", "Ir", "V", "V", "Ir", "Ir", "V", "V", "Ir", "Ir", "V", "V", "Ir"], "cartesian_positions_angstrom": [[0.11, 0.776, -15.021], [-2.198, 2.12, -14.766], [2.419, 2.125, -15.032], [0.106, 3.492, -14.702], [0.883, 4.791, -12.719], [-1.472, 3.426, -12.732], [3.194, 3.478, -12.847], [0.89, 2.118, -12.767], [-4.617, 2.661, -10.274], [1.516, 2.673, -10.306], [-1.541, 2.701, -10.283], [3.113, 3.565, -9.744], [-3.096, 3.58, -9.636], [0.004, 3.577, -9.621], [3.11, 3.575, -7.796], [1.558, 0.891, -7.751], [0.005, 3.579, -7.744], [-1.55, 2.67, -7.172], [1.567, 2.687, -7.169], [-0.004, -0.0, -7.171], [-1.551, 2.68, -5.273], [-0.001, -0.001, -5.273], [1.56, 2.688, -5.272], [1.556, 0.893, -4.681], [-1.55, 0.893, -4.672], [0.002, 3.583, -4.682], [1.553, 0.897, -2.781], [-1.553, 0.897, -2.781], [0.0, 3.586, -2.781], [-1.553, 2.69, -2.193], [0.0, 0.0, -2.193], [1.553, 2.69, -2.193], [-1.553, 2.69, -0.294], [0.0, 0.0, -0.294], [1.553, 2.69, -0.294], [1.553, 0.897, 0.294], [-1.553, 0.897, 0.294], [0.0, 3.586, 0.294], [1.553, 0.897, 2.193], [-1.553, 0.897, 2.193], [0.0, 3.586, 2.193], [-1.553, 2.69, 2.781], [0.0, 0.0, 2.781], [1.553, 2.69, 2.781], [-1.556, 2.691, 4.681], [-0.004, 0.001, 4.673], [1.55, 2.689, 4.673], [1.546, 0.898, 5.275], [-1.558, 0.894, 5.274], [0.002, 3.59, 5.274], [3.096, 3.578, 7.167], [0.007, 3.595, 7.167], [1.537, 0.9, 7.17], [-1.552, 2.694, 7.726], [4.645, 2.694, 7.784], [1.547, 2.684, 7.786], [-1.522, 2.717, 9.589], [4.599, 2.721, 9.696], [1.546, 2.635, 9.699], [-3.091, 3.516, 10.233], [0.011, 3.602, 10.253], [-1.606, 0.959, 10.245], [1.64, 4.544, 11.787], [-0.485, 3.226, 12.208], [1.686, 1.646, 12.404], [-0.848, 0.646, 12.428], [-1.912, 2.6, 14.263], [2.766, 2.596, 14.527], [0.442, 1.301, 14.514], [0.385, 4.09, 14.28], [-1.159, 1.347, 16.573], [-1.165, 4.033, 16.598], [-3.478, 2.722, 16.612], [1.159, 2.716, 16.544], [-0.371, 5.395, 18.863], [-0.415, 2.762, 18.596], [1.917, 4.098, 18.582], [-2.723, 4.06, 18.853]]}}, {"contact_face": "(010)", "contact_strains_percent": [-4.3, -5.4], "area_angstrom2": 58.5, "formula": "Al63Ir32N63V32", "electron_barrier_eV": 1.57, "hole_barrier_eV": 4.04, "interface_energy_J_per_m2": 2.11, "rough_electron_barrier_at_the_opposite_face_eV": 3.2, "k_mesh": [6, 4, 1], "largest_force_eV_per_angstrom": 0.13, "relaxation_settled": true, "thickest_mixed_layer_angstrom": 0.0, "contact_atoms": 64, "contact_atoms_over_3.6_angstrom_from_the_semiconductors": 48, "structure_from_the_learned_potential": {"lattice_angstrom": [[4.659, 2.69, 0.0], [-7.765, 8.069, 0.0], [1.887, -0.164, 37.345]], "species": ["V", "V", "V", "V", "V", "V", "V", "V", "Ir", "Ir", "Ir", "Ir", "Ir", "Ir", "Ir", "Ir", "Al", "Al", "Al", "Al", "Al", "Al", "Al", "N", "N", "N", "N", "N", "N", "N", "Al", "Al", "Al", "Al", "Al", "Al", "Al", "N", "N", "N", "N", "N", "N", "N", "Al", "Al", "Al", "Al", "Al", "Al", "Al", "N", "N", "N", "N", "N", "N", "N", "Al", "Al", "Al", "Al", "Al", "Al", "Al", "N", "N", "N", "N", "N", "N", "N", "Al", "Al", "Al", "Al", "Al", "Al", "Al", "N", "N", "N", "N", "N", "N", "N", "Al", "Al", "Al", "Al", "Al", "Al", "Al", "N", "N", "N", "N", "N", "N", "N", "Al", "Al", "Al", "Al", "Al", "Al", "Al", "N", "N", "N", "N", "N", "N", "N", "Al", "Al", "Al", "Al", "Al", "Al", "Al", "N", "N", "N", "N", "N", "N", "N", "Al", "Al", "Al", "Al", "Al", "Al", "Al", "N", "N", "N", "N", "N", "N", "N", "V", "V", "V", "V", "V", "V", "V", "V", "Ir", "Ir", "Ir", "Ir", "Ir", "Ir", "Ir", "Ir", "V", "V", "V", "V", "V", "V", "V", "V", "Ir", "Ir", "Ir", "Ir", "Ir", "Ir", "Ir", "Ir", "V", "V", "V", "V", "V", "V", "V", "V", "Ir", "Ir", "Ir", "Ir", "Ir", "Ir", "Ir", "Ir"], "cartesian_positions_angstrom": [[-1.817, 8.664, -14.21], [-2.624, 4.693, -14.272], [-1.31, 2.371, -14.315], [-0.057, 0.195, -14.26], [-0.299, 6.091, -14.254], [-4.079, 7.298, -14.158], [1.082, 3.789, -14.255], [2.371, 1.583, -14.189], [-4.55, 5.309, -12.617], [-2.222, 6.67, -12.593], [-0.843, 4.305, -12.526], [-5.91, 7.736, -12.493], [0.5, 2.0, -12.489], [1.487, 5.673, -12.435], [-3.541, 9.061, -12.353], [2.866, 3.36, -12.34], [0.045, 0.033, -10.34], [-1.507, 2.705, -10.339], [-1.522, 8.07, -10.384], [-3.102, 5.392, -10.357], [-0.026, 5.383, -10.264], [-4.682, 8.036, -10.222], [1.521, 2.676, -10.202], [-3.095, 8.971, -9.726], [3.116, 3.589, -9.708], [-3.093, 3.587, -9.713], [-1.556, 6.29, -9.666], [-4.65, 6.26, -9.647], [-0.001, 3.599, -9.615], [-6.206, 8.965, -9.602], [-3.101, 8.967, -7.77], [-3.102, 3.587, -7.769], [3.11, 3.588, -7.756], [-1.56, 6.285, -7.759], [-4.655, 6.262, -7.749], [-0.006, 3.595, -7.721], [-6.212, 8.961, -7.712], [4.651, 2.684, -7.179], [-1.558, 2.684, -7.179], [1.558, 2.696, -7.174], [-1.56, 8.076, -7.177], [-3.1, 5.37, -7.177], [0.002, 5.392, -7.179], [-4.647, 8.065, -7.18], [-4.651, 8.066, -5.267], [-3.102, 5.376, -5.268], [-1.554, 8.072, -5.268], [-1.556, 2.689, -5.265], [0.002, 5.386, -5.268], [-0.003, -0.005, -5.264], [1.557, 2.693, -5.262], [1.554, 0.894, -4.692], [-4.656, 6.274, -4.686], [-3.105, 8.966, -4.68], [-3.104, 3.585, -4.681], [-1.553, 6.278, -4.684], [3.108, 3.587, -4.682], [-0.001, 3.587, -4.69], [1.553, 0.897, -2.781], [-4.659, 6.276, -2.781], [-3.106, 8.966, -2.781], [-3.106, 3.586, -2.781], [-1.553, 6.276, -2.781], [3.106, 3.586, -2.781], [0.0, 3.586, -2.781], [-4.659, 8.069, -2.193], [-3.106, 5.38, -2.193], [-1.553, 8.069, -2.193], [-1.553, 2.69, -2.193], [0.0, 5.38, -2.193], [0.0, 0.0, -2.193], [1.553, 2.69, -2.193], [-4.659, 8.069, -0.294], [-3.106, 5.38, -0.294], [-1.553, 8.069, -0.294], [-1.553, 2.69, -0.294], [0.0, 5.38, -0.294], [0.0, 0.0, -0.294], [1.553, 2.69, -0.294], [1.553, 0.897, 0.294], [-4.659, 6.276, 0.294], [-3.106, 8.966, 0.294], [-3.106, 3.586, 0.294], [-1.553, 6.276, 0.294], [3.106, 3.586, 0.294], [0.0, 3.586, 0.294], [1.553, 0.897, 2.193], [-4.659, 6.276, 2.193], [-3.106, 8.966, 2.193], [-3.106, 3.586, 2.193], [-1.553, 6.276, 2.193], [3.106, 3.586, 2.193], [0.0, 3.586, 2.193], [-4.659, 8.069, 2.781], [-3.106, 5.38, 2.781], [-1.553, 8.069, 2.781], [-1.553, 2.69, 2.781], [0.0, 5.38, 2.781], [0.0, 0.0, 2.781], [1.553, 2.69, 2.781], [-4.657, 8.067, 4.668], [-3.107, 5.38, 4.667], [-1.554, 8.071, 4.669], [-1.553, 2.689, 4.667], [0.001, 5.381, 4.664], [0.0, -0.002, 4.666], [1.556, 2.689, 4.665], [1.553, 0.894, 5.28], [-4.66, 6.275, 5.294], [-3.108, 8.964, 5.293], [-3.107, 3.587, 5.285], [-1.554, 6.276, 5.28], [3.108, 3.583, 5.286], [0.002, 3.587, 5.278], [-0.002, 3.585, 7.15], [-1.559, 6.277, 7.154], [-6.213, 8.96, 7.155], [3.115, 3.586, 7.165], [-3.103, 3.593, 7.164], [-3.108, 8.963, 7.177], [-4.662, 6.276, 7.178], [-0.006, 5.378, 7.779], [1.551, 2.684, 7.778], [-1.548, 2.692, 7.776], [-7.754, 8.067, 7.798], [-3.102, 5.386, 7.796], [-1.555, 8.056, 7.802], [-4.67, 8.074, 7.806], [0.018, 5.397, 9.63], [1.582, 2.697, 9.628], [-1.542, 2.693, 9.646], [-1.545, 8.067, 9.672], [-4.652, 8.075, 9.68], [0.014, -0.0, 9.678], [-3.099, 5.385, 9.676], [-3.097, 3.586, 10.214], [3.118, 3.589, 10.213], [-3.105, 8.96, 10.277], [-4.668, 6.27, 10.268], [-1.546, 6.252, 10.382], [1.538, 0.917, 10.391], [0.01, 3.587, 10.313], [0.504, 2.374, 12.062], [-0.765, 4.554, 12.069], [-3.086, 3.343, 12.154], [-3.405, 9.138, 12.253], [-4.564, 5.975, 12.251], [2.903, 3.683, 12.156], [-2.138, 6.96, 12.22], [-5.86, 8.115, 12.228], [1.036, 4.16, 13.82], [-1.674, 8.884, 14.154], [-4.006, 7.544, 14.247], [-1.28, 2.818, 13.902], [-0.294, 6.516, 13.807], [2.392, 1.835, 13.849], [0.058, 0.475, 13.864], [-2.634, 5.166, 13.868], [0.517, 2.395, 15.822], [-2.039, 6.861, 15.764], [2.842, 3.749, 15.832], [-4.382, 5.484, 15.762], [-5.969, 8.229, 15.808], [-0.734, 4.578, 15.786], [-3.628, 9.601, 15.813], [-3.068, 3.214, 15.794], [0.077, 0.479, 17.734], [-2.628, 5.161, 17.604], [2.403, 1.824, 17.705], [-0.3, 6.507, 17.609], [-1.29, 2.841, 17.77], [-3.993, 7.524, 17.37], [1.038, 4.187, 17.756], [-1.663, 8.871, 17.393], [-0.892, 4.846, 19.524], [-3.414, 9.182, 19.351], [-3.234, 3.501, 19.521], [-5.724, 7.856, 19.369], [0.584, 2.319, 19.486], [-2.171, 7.041, 19.413], [2.881, 3.648, 19.473], [-4.497, 5.709, 19.419], [-1.288, 2.828, 21.172], [-3.998, 7.545, 21.315], [1.051, 4.168, 21.222], [-1.677, 8.878, 21.263], [-2.656, 5.207, 21.397], [2.432, 1.791, 21.206], [-0.324, 6.544, 21.388], [0.092, 0.438, 21.15]]}, "structure_relaxed_in_r2scan": {"lattice_angstrom": [[4.659, 2.69, 0.0], [-7.765, 8.069, 0.0], [1.732, -0.104, 37.383]], "species": ["V", "V", "V", "V", "V", "V", "V", "V", "Ir", "Ir", "Ir", "Ir", "Ir", "Ir", "Ir", "Ir", "Al", "Al", "Al", "Al", "Al", "Al", "Al", "N", "N", "N", "N", "N", "N", "N", "Al", "Al", "Al", "Al", "Al", "Al", "Al", "N", "N", "N", "N", "N", "N", "N", "Al", "Al", "Al", "Al", "Al", "Al", "Al", "N", "N", "N", "N", "N", "N", "N", "Al", "Al", "Al", "Al", "Al", "Al", "Al", "N", "N", "N", "N", "N", "N", "N", "Al", "Al", "Al", "Al", "Al", "Al", "Al", "N", "N", "N", "N", "N", "N", "N", "Al", "Al", "Al", "Al", "Al", "Al", "Al", "N", "N", "N", "N", "N", "N", "N", "Al", "Al", "Al", "Al", "Al", "Al", "Al", "N", "N", "N", "N", "N", "N", "N", "Al", "Al", "Al", "Al", "Al", "Al", "Al", "N", "N", "N", "N", "N", "N", "N", "Al", "Al", "Al", "Al", "Al", "Al", "Al", "N", "N", "N", "N", "N", "N", "N", "V", "V", "V", "V", "V", "V", "V", "V", "Ir", "Ir", "Ir", "Ir", "Ir", "Ir", "Ir", "Ir", "V", "V", "V", "V", "V", "V", "V", "V", "Ir", "Ir", "Ir", "Ir", "Ir", "Ir", "Ir", "Ir", "V", "V", "V", "V", "V", "V", "V", "V", "Ir", "Ir", "Ir", "Ir", "Ir", "Ir", "Ir", "Ir"], "cartesian_positions_angstrom": [[-1.65, 8.436, -14.35], [-2.632, 4.804, -14.378], [-1.318, 2.481, -14.334], [0.089, 0.047, -14.272], [-0.322, 6.199, -14.37], [-3.898, 7.073, -14.274], [1.044, 3.889, -14.242], [2.474, 1.404, -14.141], [-4.471, 5.262, -12.567], [-2.128, 6.628, -12.519], [-0.828, 4.305, -12.577], [-5.825, 7.592, -12.558], [0.54, 1.941, -12.591], [1.535, 5.648, -12.522], [-3.478, 8.986, -12.46], [2.91, 3.295, -12.488], [0.053, 0.039, -10.393], [-1.501, 2.686, -10.368], [-1.536, 8.112, -10.348], [-3.107, 5.376, -10.301], [-0.001, 5.372, -10.301], [-4.691, 8.065, -10.265], [1.525, 2.661, -10.287], [-3.1, 8.984, -9.702], [3.118, 3.584, -9.713], [-3.083, 3.58, -9.695], [-1.546, 6.296, -9.694], [-4.647, 6.275, -9.639], [0.004, 3.594, -9.639], [-6.207, 8.969, -9.606], [-3.109, 8.978, -7.788], [-3.094, 3.576, -7.784], [3.11, 3.581, -7.795], [-1.554, 6.287, -7.781], [-4.657, 6.272, -7.755], [-0.003, 3.587, -7.76], [-6.216, 8.967, -7.744], [4.651, 2.689, -7.162], [-1.552, 2.678, -7.171], [1.557, 2.699, -7.162], [-1.561, 8.075, -7.175], [-3.097, 5.372, -7.18], [0.001, 5.389, -7.18], [-4.65, 8.069, -7.165], [-4.654, 8.07, -5.273], [-3.102, 5.375, -5.281], [-1.555, 8.07, -5.278], [-1.555, 2.688, -5.277], [-0.002, 5.384, -5.281], [-0.005, -0.003, -5.272], [1.557, 2.695, -5.273], [1.552, 0.897, -4.678], [-4.656, 6.273, -4.678], [-3.104, 8.964, -4.67], [-3.107, 3.585, -4.676], [-1.554, 6.278, -4.676], [3.108, 3.589, -4.67], [-0.001, 3.588, -4.679], [1.553, 0.897, -2.781], [-4.659, 6.276, -2.781], [-3.106, 8.966, -2.781], [-3.106, 3.586, -2.781], [-1.553, 6.276, -2.781], [3.106, 3.586, -2.781], [0.0, 3.586, -2.781], [-4.659, 8.069, -2.193], [-3.106, 5.38, -2.193], [-1.553, 8.069, -2.193], [-1.553, 2.69, -2.193], [0.0, 5.38, -2.193], [0.0, 0.0, -2.193], [1.553, 2.69, -2.193], [-4.659, 8.069, -0.294], [-3.106, 5.38, -0.294], [-1.553, 8.069, -0.294], [-1.553, 2.69, -0.294], [0.0, 5.38, -0.294], [0.0, 0.0, -0.294], [1.553, 2.69, -0.294], [1.553, 0.897, 0.294], [-4.659, 6.276, 0.294], [-3.106, 8.966, 0.294], [-3.106, 3.586, 0.294], [-1.553, 6.276, 0.294], [3.106, 3.586, 0.294], [0.0, 3.586, 0.294], [1.553, 0.897, 2.193], [-4.659, 6.276, 2.193], [-3.106, 8.966, 2.193], [-3.106, 3.586, 2.193], [-1.553, 6.276, 2.193], [3.106, 3.586, 2.193], [0.0, 3.586, 2.193], [-4.659, 8.069, 2.781], [-3.106, 5.38, 2.781], [-1.553, 8.069, 2.781], [-1.553, 2.69, 2.781], [0.0, 5.38, 2.781], [0.0, 0.0, 2.781], [1.553, 2.69, 2.781], [-4.66, 8.069, 4.68], [-3.11, 5.381, 4.676], [-1.554, 8.075, 4.68], [-1.553, 2.69, 4.675], [0.0, 5.38, 4.67], [-0.0, -0.003, 4.678], [1.555, 2.689, 4.674], [1.551, 0.898, 5.277], [-4.66, 6.279, 5.288], [-3.11, 8.965, 5.286], [-3.107, 3.585, 5.272], [-1.552, 6.276, 5.264], [3.106, 3.586, 5.277], [0.002, 3.587, 5.271], [0.0, 3.588, 7.158], [-1.555, 6.273, 7.148], [-6.211, 8.963, 7.171], [3.114, 3.587, 7.17], [-3.099, 3.59, 7.163], [-3.12, 8.965, 7.189], [-4.664, 6.28, 7.194], [-0.0, 5.382, 7.76], [1.55, 2.693, 7.766], [-1.544, 2.693, 7.756], [-7.761, 8.076, 7.777], [-3.094, 5.379, 7.758], [-1.565, 8.052, 7.758], [-4.675, 8.075, 7.796], [0.026, 5.403, 9.638], [1.578, 2.709, 9.643], [-1.543, 2.696, 9.65], [-1.569, 8.048, 9.644], [-4.662, 8.057, 9.722], [0.001, 0.017, 9.68], [-3.082, 5.364, 9.653], [-3.079, 3.585, 10.201], [3.115, 3.611, 10.216], [-3.099, 8.988, 10.215], [-4.661, 6.214, 10.148], [-1.555, 6.253, 10.333], [1.517, 0.928, 10.34], [-0.003, 3.597, 10.3], [0.451, 2.412, 12.02], [-0.814, 4.668, 12.017], [-3.277, 3.313, 12.137], [-3.535, 9.002, 12.16], [-4.535, 6.177, 12.083], [2.772, 3.65, 12.15], [-2.182, 6.943, 12.204], [-5.93, 8.183, 12.207], [0.933, 4.172, 13.814], [-1.752, 8.896, 13.954], [-4.092, 7.551, 14.238], [-1.379, 2.854, 13.818], [-0.364, 6.553, 13.845], [2.293, 1.825, 13.861], [-0.054, 0.483, 13.812], [-2.711, 5.2, 13.84], [0.398, 2.411, 15.74], [-2.13, 6.922, 15.77], [2.749, 3.773, 15.76], [-4.511, 5.544, 15.781], [-6.041, 8.163, 15.757], [-0.856, 4.63, 15.773], [-3.646, 9.543, 15.747], [-3.18, 3.272, 15.793], [-0.022, 0.501, 17.614], [-2.737, 5.202, 17.651], [2.305, 1.847, 17.561], [-0.41, 6.544, 17.685], [-1.373, 2.829, 17.699], [-4.086, 7.56, 17.422], [0.955, 4.17, 17.699], [-1.757, 8.905, 17.49], [-0.895, 4.692, 19.439], [-3.617, 9.364, 19.396], [-3.225, 3.355, 19.431], [-5.913, 8.045, 19.432], [0.561, 2.192, 19.492], [-2.345, 7.196, 19.39], [2.865, 3.535, 19.462], [-4.658, 5.868, 19.403], [-1.377, 2.832, 21.171], [-4.089, 7.563, 21.317], [0.959, 4.181, 21.198], [-1.778, 8.902, 21.278], [-2.744, 5.217, 21.162], [2.327, 1.826, 21.361], [-0.418, 6.561, 21.156], [-0.021, 0.469, 21.323]]}}], "notes_on_the_results": {"notes": ["the search could add or remove atoms at the chemical potentials given, as if from a reservoir, and the interface energy includes what that gained; had the two crystals been their only source, with pure elements left over, the same cells would give 2.36 J/m², or less if those elements reacted in turn"]}, "run_times": ["structure search with the learned potential PET-MAD, 4 runs (78 to 190 atoms): 330 to 856 s each on 16 vCPUs (AMD EPYC, Intel Xeon).", "r²SCAN relaxation in our DFT code, 3 runs (78 to 190 atoms): 344 to 1,755 s each on 16 vCPUs (Intel Xeon).", "r²SCAN single point in our DFT code (78 atoms): 348 s on 16 vCPUs (Intel Xeon).", "r²SCAN single point in our DFT code, 2 runs (78 to 190 atoms): 52 to 241 s each on 16 vCPUs (AMD EPYC)."]}